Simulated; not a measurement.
{"formula": "InCrTe4", "space_group": "C2/m", "property": "band gap", "method": {"name": "HSE06, without phonons or spin–orbit coupling", "program": "dft", "known_error": "In our tests HSE06 left no gap in two magnets that are measured to have one of about 1 eV or more."}, "notes": ["The calculation keeps the crystal's symmetry, so it could miss a gap that needs orbitals or charges to order, or atoms to pair.", "The remaining notes are on the crystal's structure and ground state.", "r²SCAN+rVV10 can give a metal moments that are too large, or that the real one lacks, and can choose the wrong order."], "values": {"band_gap_eV": 0.0}, "structure": {"cell": {"a": 13.334, "b": 4.082, "c": 7.328, "beta": 122.26}, "sites": [["In", "2a", 0, 0, 0], ["Cr", "2d", 0, 0.5, 0.5], ["Te", "4i", 0.1299, 0, 0.7785], ["Te", "4i", 0.3576, 0, 0.6668]], "relaxed_in": "r²SCAN+rVV10", "starting_structure": "a calculated one from the Alexandria database"}, "ground_state": {"method": "r²SCAN+rVV10", "program": "dft", "energy_above_hull_meV_per_atom": 98, "band_gap_eV": 0.0, "band_gap_with_spin_orbit_eV": 0.0, "magnetic_order": "antiferromagnetic"}, "run_times": {"this_property": ["HSE06 single point with band energies, 2 runs (12 atoms, 48 k-points, bands at 9 k-points, spin-polarised): 45 to 70 s each on 32 vCPUs.", "PBEsol+U single point, 6 runs (12 atoms, 8 k-points, spin-polarised): 6 to 10 s each on 4 vCPUs, summing to 49 s.", "PBEsol+U search for the lowest filling of the orbitals (12 atoms, 8 k-points, spin-polarised, light settings): 8 s on 4 vCPUs (Intel Xeon).", "Together these used 65 vCPU-minutes."]}}